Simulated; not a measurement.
{"film": "amorphous In–Ga oxide (In:Ga = 1:1)", "defect": "an oxygen vacancy", "method": "Plane-wave PAW DFT in VASP 6.6.1, with the potentials In_d, Ga_d_GW, Zn, O and H, at 450 eV, in a periodic amorphous cell of about 72 metal atoms, made self-consistent at the one k-point (¼, ¼, ¼). Each run begins with a rough one in PBEsol, which in a charged cell gives a BRMIX warning, as it starts from neutral atoms. Every run is a single point at a structure that r²SCAN relaxed in our DFT code, in a cell that a learned potential had quenched. A defect's structure is a minimum from a search about one site. It needn't be the lowest there, nor its charge the stable one. The cell has one defect for about 100 O, and a uniform background cancels any charge. Its O are matched to the perfect film's by the least movement, which also names any vacant site, and a distance from the defect is from the nearest of that site and its H. r²SCAN and LAK are meta-GGAs, and HSE06 is a screened hybrid. A quadrupole coupling, as NMR sees it, is C_Q = eQV_zz/h, where V_zz is the largest principal value in size of the electric field gradient at the nucleus, with the atoms at rest and no spin. η is that tensor's asymmetry, from 0 to 1, and near 1 the sign of C_Q means little. Q is 2.85783 for ²H, −25.58 for ¹⁷O, 772 for ¹¹⁵In, 107 for ⁷¹Ga and 122 for ⁶⁷Zn, in mb (Pyykkö, Mol. Phys. 116, 1328, 2018), the last good to 8%. The cores are frozen, so their polarisation is left out. The atoms described are any H, any hydroxyl's O, the nearest metal to any H on metal and, where electrons are trapped, the nearby metal or pair of metals whose spheres gain most s electrons in r²SCAN. Beside an H, those must also match the metals that hold the electrons in our DFT code. If that leaves no O or no metal, the most changed one is added, which is that within 4 Å whose 1s level the defect moves most, up or down. In, Ga and Zn count as bonded to O within 2.65, 2.35 and 2.5 Å, and to H within 2.45, 2.2 and 2.25, and H to O within 1.3.", "film's_making": "The film is modelled by 8 cubic, periodic and stoichiometric cells of 180 atoms, with no surface and no hydrogen of their own. A learned potential cooled each from a melt, at 10 K/ps from 1,900 to 700 K, at no pressure. r²SCAN relaxed the cells to zero pressure, though a cube keeps a shear stress of about 1 GPa, and aged them: it put a vacancy (neutral, and +2) or a proton at each O, or a hydride beside each metal atom, relaxed, undid that and relaxed again, and kept any form that was over 0.04 eV lower with no O–O or metal–metal bond. A wider search can still find lower ones. A sputtered or ALD film isn't made so, and its structure may differ.", "known_errors": "Against PySCF's r²SCAN with all electrons in 11 small molecules, the gradients at In, Ga and Zn were on average 10 to 12% too small with the usual potentials, and 2 to 4% with semicore ones, which free the next s and p shells. With either they were about 4% too small at O, and 3% too large at H. In four cells of amorphous InGaZnO₄, semicore potentials raised In's by 10%, Ga's by 9% and Zn's by 4%. No value here is corrected for that. In five defects' cells with the usual potentials, a cutoff of 600 eV or four k-points moved an element's in r²SCAN by under 1% on average. No larger cell was tried, and no second code has repeated a film.", "lab_check": "Against seven measured couplings of Zn, Ga and O in crystalline oxides and hydroxides, r²SCAN's median miss was 20%, which misses our bar of 15%, LAK's 20% and HSE06's 18%. r²SCAN's were 20 to 26% too small at three Ga, 43% at the one Zn, and up to 17% too large at three O. With semicore potentials, which we tried afterwards, its median miss was 18%. We found none at In or H, or in a film.", "series": "Quadrupole couplings: oxygen vacancies in amorphous In–Ga oxide (In:Ga = 1:1)", "cell": {"name": "cell 4, site 131", "atoms_with_no_defect": "In36 Ga36 O108", "side_Å": 13.31, "film's_density_g/cm³": 6.02}, "charge": "+2", "metals_about_the_vacant_site_in_the_perfect_film": "In2Ga", "atoms_within_4_Å_of_the_defect_or_described_below,_by_their_numbers_in_this_cell,_xyz_in_Å": "the vacant site: 0.00 0.00 0.00; O 127: -0.35 1.85 -0.28; In 29: 0.75 1.13 1.57; O 100: -0.83 -0.26 2.08; In 7: -1.82 -1.41 0.49; Ga 51: 0.21 1.63 -2.02; O 114: 0.03 -1.62 -2.25; O 103: 2.54 1.07 0.55; O 109: 1.75 0.82 -2.49; O 150: -3.11 -0.23 -0.63; O 148: -1.04 0.80 -3.06; O 131: 2.78 -1.68 -0.78; O 115: -0.68 -3.08 1.65; Ga 48: 3.63 -0.16 -0.27; O 121: -0.34 2.52 2.63; In 14: 2.03 -1.32 -2.74; Ga 46: -1.59 3.33 -0.23; O 140: -1.93 -3.15 -0.73; In 31: -2.12 1.47 2.81; O 139: -2.84 2.54 0.94", "about_this_form": ["The film doesn't go back once this defect is undone, so its changes include a lasting rearrangement."], "nuclei": [{"nucleus": "¹⁷O of atom 114", "is": "the most changed O within 4 Å", "neighbours_(and_how_many_O_each_metal_has)": "Ga at 1.84 Å (4 O), Ga at 2.01 Å (5 O), In at 2.08 Å (6 O)", "from_the_defect_Å": 2.77, "in_the_perfect_film": "Ga at 1.84 Å (4 O), Ga at 1.85 Å (4 O), In at 2.10 Å (6 O)", "moved_from_there_Å": 0.74, "in_the_perfect_film_in_r²SCAN": {"C_Q_MHz": 5.44, "η": 0.3}, "C_Q_MHz": {"r²SCAN": -3.04, "LAK": -2.73, "HSE06": -3.22}, "η": {"r²SCAN": 0.62, "LAK": 0.6, "HSE06": 0.64}}, {"nucleus": "¹¹⁵In of atom 14", "is": "the most changed metal within 4 Å", "neighbours": "O at 2.08, 2.13, 2.14, 2.17, 2.23 and 2.27 Å; nearest metal Ga at 2.98 Å", "from_the_defect_Å": 3.66, "in_the_perfect_film": "O at 2.10, 2.11, 2.12, 2.15, 2.21 and 2.55 Å; nearest metal Ga at 2.97 Å", "moved_from_there_Å": 0.13, "in_the_perfect_film_in_r²SCAN": {"C_Q_MHz": -141, "η": 0.99}, "C_Q_MHz": {"r²SCAN": -141, "LAK": -139, "HSE06": -149}, "η": {"r²SCAN": 0.42, "LAK": 0.42, "HSE06": 0.41}}], "other_atoms_within_4_Å": {"columns": "the atom (and its neighbours), its distance from the defect in Å, C_Q in MHz in the perfect film in r²SCAN, the same here in r²SCAN, LAK and HSE06, and η here in r²SCAN", "rows": ["O 127 (InGa2, was Ga3) 1.90 6.26 5.95 5.58 6.19 0.11", "In 29 (5 O) 2.07 254 -269 -266 -284 0.46", "O 100 (In4) 2.25 -1.72 2.08 1.99 2.16 0.36", "In 7 (5 O, was 6 O) 2.35 -179 209 206 224 0.38", "Ga 51 (4 O) 2.60 12.8 21.0 21.1 21.7 0.80", "O 103 (InGa2) 2.81 5.71 6.39 5.99 6.60 0.39", "O 109 (In2Ga) 3.15 5.23 5.37 4.99 5.61 0.39", "O 150 (In3) 3.18 4.04 4.84 4.48 5.08 0.67", "O 148 (InGa2) 3.33 5.72 6.20 5.71 6.44 0.21", "O 131 (In2Ga) 3.34 4.24 4.07 3.67 4.32 0.84", "O 115 (In4) 3.56 -3.30 -2.95 -2.69 -3.15 0.63", "Ga 48 (4 O) 3.64 5.3 -8.0 -7.9 -8.2 0.80", "O 121 (In3) 3.66 5.52 5.77 5.32 6.08 0.36", "Ga 46 (5 O, was 4 O) 3.70 -19.0 20.0 20.0 20.6 0.49", "O 140 (In2Ga) 3.77 4.74 5.65 5.31 5.89 0.55", "In 31 (6 O) 3.81 211 -277 -277 -293 0.29", "O 139 (In3Ga, was In2Ga) 3.92 2.75 -1.72 -1.62 -1.81 0.84"]}, "run_times": ["r²SCAN ground state, with core levels and field gradients, in VASP, 2 runs (179 to 180 atoms): 800 to 1,037 s each on 16 vCPUs (AMD EPYC).", "LAK ground state, with core levels and field gradients, in VASP (179 atoms): 815 s on 16 vCPUs (Intel Xeon).", "HSE06 ground state, with core levels and field gradients, in VASP (179 atoms): 4,457 s on 16 vCPUs (AMD EPYC)."]}